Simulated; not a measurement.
{"formula": "TiCoGe", "space_group": "P-62m", "property": "relaxed structure and formation energy", "method": {"name": "r²SCAN", "program": "dft", "known_error": "On magnetic metals in our tests, it missed measured formation enthalpies by 0.08 eV per atom and volumes by 2% on average."}, "notes": ["A learned potential took the relaxation's first steps, and DFT finished it. No distortion of lower symmetry was looked for, except any that an order of spins or orbitals brings, so the crystal may be unstable against one.", "The hull is built from a list of measured and predicted phases of these elements, in the same method. Most of those were relaxed by a learned potential and then loosely by DFT, which in a few left the potential's cell as it was.", "In our tests the cohesive energies of 22 transition metals missed by 0.4 eV per atom on average, and a compound carries its elements' errors in proportion.", "The states at the Fermi level are averaged over about 0.1 eV.", "A label such as Ge1 counts that element's sites, in the structure's order.", "The formation energy is relative to ω-Ti (lower in r²SCAN than its usual form), ferromagnetic fcc Co (lower in r²SCAN than its usual form) and diamond Ge.", "r²SCAN puts the magnetic metals Cr, Fe and Co too low in energy beside many of their compounds, so one that has been made can seem unstable, most of all where that element is among its competing phases. In our tests, the formation energies of CoSb, Co₂P, Zr₂Co, HfCo₂, FeGe, FeSi and Cr₃Si lay about 0.1 to 0.2 eV per atom above measured ones, but those of Pt's alloys with Cr or Fe (CrPt₃, FePt, FePt₃ and Fe₃Pt) lay about as far below.", "r²SCAN can give a metal moments that are too large, or that the real one lacks, and can choose the wrong order."], "values": {"formation_energy_eV_per_atom": -0.572, "energy_above_hull_meV_per_atom": 0, "cohesive_energy_eV_per_atom": 5.0, "band_gap_eV": 0.0, "states_at_fermi_level_per_eV_per_atom": 0.29, "unenhanced_sommerfeld_coefficient_mJ_per_K2_per_mol_of_atoms": 0.69, "density_g_per_cm3": 7.27, "volume_Å3_per_atom": 13.66, "magnetic_order": "antiferromagnetic", "kind_of_order_is_decided_in_this_method": true, "net_moment_μB_per_formula_unit": 0.0, "dimensions_of_bonding": 3, "is_polar": false, "nearest_neighbours_Å": {"Co–Ge": 2.38, "Ti–Ge": 2.61}, "neighbours": {"Ti": "5 Ge (4 at 2.61 and 1 at 2.64 Å), 6 Co (2 at 2.75 and 4 at 2.92 Å) and 4 Ti at 3.25 Å", "Co": "4 Ge (2 at 2.38 and 2 at 2.40 Å), 2 Co at 2.69 Å and 6 Ti (2 at 2.75 and 4 at 2.92 Å)", "Ge1": "6 Co at 2.38 Å and 3 Ti at 2.64 Å", "Ge2": "3 Co at 2.40 Å and 6 Ti at 2.61 Å"}, "shortest_distances_of_other_pairs_Å": {"Ge–Ge": 3.62}, "lowest_mixture_of_other_formulas": [{"formula": "Co2TiGe", "space_group": "Fm-3m", "share_of_atoms": 0.667, "formation_energy_eV_per_atom": -0.504, "structure_is_from": "the Materials Project"}, {"formula": "Ti5Ge4", "space_group": "Pnma", "share_of_atoms": 0.3, "formation_energy_eV_per_atom": -0.737, "structure_is_from": "the Materials Project"}, {"formula": "Ge", "share_of_atoms": 0.033}], "energy_above_that_mixture_meV_per_atom": -16}, "structure": {"cell": {"a": 6.263, "c": 3.618}, "sites": [["Ti", "3f", 0.4211, 0, 0], ["Co", "3g", 0.7522, 0, 0.5], ["Ge", "1a", 0, 0, 0], ["Ge", "2d", "1/3", "2/3", 0.5]], "relaxed_in": "r²SCAN", "before_relaxation": {"source": "a calculated one from the Materials Project", "space_group": "P-62m", "cell": {"a": 6.167, "c": 3.693}, "sites": [["Ti", "3f", 0.4309, 0, 0], ["Co", "3g", 0.7552, 0, 0.5], ["Ge", "1a", 0, 0, 0], ["Ge", "2d", "1/3", "2/3", 0.5]]}}, "notes_on_the_results": {"notes": ["Another structure of this formula, one built by analogy with a form of TiMnGe, in space group Ima2, lies 2 meV per atom below the crystal, which counts as a tie, and has nearly the same volume.", "The relaxed crystal is itself among the listed phases, one from the Materials Project, and the Materials Project or the COD lists a sample in its space group.", "It has no gap, as the valence and conduction bands overlap, by at least 0.52 eV."]}, "run_times": {"relaxation_and_ground_state": ["r²SCAN single point, 7 runs (9 atoms): from 28 s (539 k-points, light settings) to 2.9 min (588 k-points, spin-polarised, light settings) on 4 vCPUs (AMD EPYC), summing to 11 min.", "r²SCAN single point, 7 runs (spin-polarised): from 10 s (18 atoms, 294 k-points, light settings) to 13 min (18 atoms, 288 k-points, light settings) on 16 vCPUs (AMD EPYC), summing to 23 min.", "r²SCAN single point, 2 runs (18 atoms, spin-polarised, light settings): 5.7 min (264 k-points) and 6.7 min (288 k-points) on 32 vCPUs (Intel Xeon).", "r²SCAN relaxation, 4 runs (spin-polarised): from 33 s (9 atoms, 360 k-points, 4 steps) to 11 min (18 atoms, 162 k-points, 9 steps) on 16 vCPUs (AMD EPYC), summing to 14 min.", "r²SCAN single point, with its SCF unconverged, 2 runs (18 atoms, spin-polarised, light settings): 3.6 min (264 k-points) and 5.4 min (288 k-points) on 16 vCPUs (AMD EPYC).", "r²SCAN relaxation, with its SCF unconverged (18 atoms, 162 k-points, spin-polarised): 4.3 min on 16 vCPUs (AMD EPYC).", "r²SCAN single point with band energies, 4 runs (18 atoms, 448 k-points, spin-polarised): from 61 s (bands at 8 k-points) to 2.4 min (bands at 104 k-points) on 16 vCPUs (AMD EPYC), summing to 6.4 min.", "Together these used 22 vCPU-hours."]}}